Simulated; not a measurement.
{"formula": "Ca2ScAg2", "space_group": "P4/mbm", "property": "electric field gradients and quadrupole couplings", "method": {"name": "r²SCAN", "program": "dft", "known_error": "In our tests on 74 crystals, 83 quadrupole couplings of various elements lay typically 10% from the measured ones, and within 25% four times in five, though small ones can be far off."}, "notes": ["The gradients are for atoms at rest. Vzz is the tensor's principal value of largest size. A coupling is the size of eQVzz/h, for the isotope's tabulated quadrupole moment Q (Stone, IAEA, INDC(NDS)-0833, 2021)."], "caution": "Some of these results are doubtful; see the notes after them.", "structure": {"cell": {"a": 7.656, "c": 4.453}, "sites": [["Ca", "4g", 0.1706, 0.6706, 0], ["Sc", "2b", 0, 0, 0.5], ["Ag", "4h", 0.3693, 0.8693, 0.5]], "relaxed_in": "r²SCAN", "starting_structure": "a calculated one from the Alexandria database"}, "values": {"sites": {"Ca": {"Vzz_1e21_V_per_m2": -1.36, "asymmetry": 0.46, "isotope": "43Ca", "quadrupole_coupling_size_MHz": 1.34, "highest_NQR_line_MHz": 0.281}, "Sc": {"Vzz_1e21_V_per_m2": 1.73, "asymmetry": 0.0, "Vzz_axis": "along c", "isotope": "45Sc", "quadrupole_coupling_size_MHz": 9.19, "highest_NQR_line_MHz": 1.97}, "Ag": {"Vzz_1e21_V_per_m2": -3.24, "asymmetry": 0.91}}}, "ground_state": {"method": "r²SCAN", "program": "dft", "energy_above_hull_meV_per_atom": 86, "magnetic_order": "none"}, "notes_on_the_results": {"notes": ["At Ca and Ag, a coarser mesh of k-points may change the gradient by up to a quarter, or by 0.04 × 10²¹ V/m² where it is small.", "Where the asymmetry is near 1, Vzz's sign and axis say little."]}, "run_times": {"this_property": ["r²SCAN single point with electric field gradients (10 atoms, 1,536 k-points): 18 s on 16 vCPUs (AMD EPYC).", "r²SCAN single point with electric field gradients (10 atoms, 700 k-points): 29 s on 4 vCPUs (AMD EPYC).", "Together these used 6.7 vCPU-minutes."]}}